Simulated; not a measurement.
{"film": "amorphous In–Ga oxide (In:Ga = 2:1)", "defect": "one added F", "series": "Added F atoms in amorphous In–Ga oxide (In:Ga = 2:1), from site to site", "method": "Plane-wave PAW DFT in our DFT code, at the one k-point (¼, ¼, ¼) and at the film's own fixed lattice. r²SCAN found the structures, with the middle of a smooth cutoff at 330 eV in the searches and then at 540 eV. HSE06, DD-PBE0 and HISS are single points at those structures, at 510 eV. DD-PBE0 has 1/ε∞ = 0.259 of exact exchange, by the film's calculated ε∞, and HISS is a double range-separated hybrid. An even number of electrons was relaxed without spin, and then tested for a lower magnetic state in r²SCAN, but not in the hybrids. \"HSE06, relaxed\" is no single point, but has each structure converged again in HSE06. At each charge DFT relaxed starting structures about the site. Where a first round of those gave a form of the wanted sort, with an even number of electrons, a learned potential proposed more. The lowest form of that sort was taken, which needn't be the lowest in the cell. Where hops were searched, it then settled, step by step, into any lower minimum that it reaches with its charge kept, either over less than 0.2 eV or, if that minimum is no hop away, by a way no higher than its lowest hop. The film wasn't annealed about it. Only the ion F⁻ was searched, between the film's atoms or in the place of an O that it pushes out. The first starts lay within about 3.5 Å of the chosen O, and were followed wherever they relaxed to. A formation energy has the Fermi level at the same method's conduction edge, counts F from ½F₂ at rest, and has Kumagai and Oba's correction for a charge's images. The edges are from a 2×2×2 mesh through Γ. Electrons that spread over more than a quarter of the atoms are the band's, and give no value. Atoms' charges and spins, lengths and harmonic wavenumbers are r²SCAN's, the last with all but the defect's own atoms held. A free energy adds the ideal gases, those atoms' modes and an O₂'s spin states, less the chosen O's three modes for each O of the film that those atoms include or replace, and no other change in the film's vibrations or edges. To see whether the glass itself had relaxed, each of r²SCAN's forms was undone and relaxed, which can miss a gain. A form one hop away wasn't, and may include one. It's the end of a hop that was recorded, and others may end lower. In, Ga and Zn count as bonded to O, F or N within 2.65, 2.35 and 2.5 Å, and to Cl within 0.35 more. Two anions are bonded within 2.1 Å, or 2.3 with Cl. A metal's count of O leaves out an added O₂. Its bond to O is broken or made if it passes that length by 0.15 Å on both sides. Coordinates are in Å from the middle of the defect's anions, or from the O that has most of a lone hole, as are a form's distances to the chosen site and to other forms. The film's change leaves out any atom that is added or taken out, with its bonds.", "film's_making": "The film is modelled by 8 cubic, periodic and stoichiometric cells of 180 atoms, with no surface and no hydrogen of their own. A learned potential cooled each from a melt, at 10 K/ps from 1,900 to 700 K, at no pressure. r²SCAN relaxed the cells to zero pressure, though a cube keeps a shear stress of about 1 GPa, and aged them: it put a vacancy (neutral, and +2) or a proton at each O, or a hydride beside each metal atom, relaxed, undid that and relaxed again, and kept any form that was over 0.04 eV lower with no O–O or metal–metal bond. A wider search can still find lower ones. A sputtered or ALD film isn't made so, and its structure may differ.", "known_errors": "At 30 sites of ten such defects in three compositions, r²SCAN's search was repeated with up to twice the starts and other random shakes. Of their 55 forms, 51 kept their energy within 0.05 eV. The other four differed by 0.3 to 0.5 eV (20 to 35% of r²SCAN's mean gap), two each way, so a search can miss a lower form. In cells four times as large, relaxed again in r²SCAN at the lower cutoff and with no new search, 55 formation energies moved by 0.13 eV, and 39 levels by 0.12 (root mean squares; both about 9% of that gap). Those of charged added O, of two holes and of two trapped electrons moved by up to 0.5. At the same structures, 16 r²SCAN levels differed in VASP by 0.04 eV, and 47 formation energies by 0.08 (root mean squares; 3 and 6% of that gap).", "lab_check": "No energy or level of this defect in an amorphous film was compared with a measurement, so those and their trends with composition are unchecked. In crystals, the enthalpies of making ZnF₂ and GaF₃ from their metals' oxides and F₂, with O₂ given off, were compared with measured ones, at 298 K and with r²SCAN's harmonic modes. HSE06's were 2.5% off (0.05 eV for each F; a root mean square), within our bar of 0.2 eV, r²SCAN's and DD-PBE0's 3%, and HISS's 6%. HSE06's gap of amorphous InGaZnO₄ is 21% under measured ones, and DD-PBE0's and HISS's are 8 to 9% over.", "cell": {"atoms": "In48 Ga24 O108", "side_Å": 13.19, "film's_density_g/cm³": 6.44}, "site": "cell 3, site 124, an O that was chosen at random, apart from its cell's others", "cell's_gap_eV": {"r²SCAN": 1.37, "HSE06": 2.39, "DD-PBE0": 3.17, "HISS": 3.37, "HSE06, relaxed": 2.44}, "calculated_static_permittivity_in_the_correction": 14.8, "charges": [{"charge": "−1", "starting_structures": "45", "it_is": "a fluoride ion", "its_anions": [{"atom": "F", "its_metals_(and_how_many_O_each_has)": "Ga at 2.11 Å (4 O), In at 2.16 Å (4 O), In at 2.22 Å (4 O)", "Bader_charge_e": -0.81}], "from_the_chosen_site_Å": 2.71, "film's_change": {"furthest_move": "O by 1.12 Å", "move_over_0.5_Å": "3 O", "bonds_broken": "1 In–O and 1 Ga–O", "bonds_made": "1 In–O"}, "atoms_within_3.5_Å_xyz": "F 0.00 0.00 0.00; Ga -1.40 0.56 -1.48; In -0.84 -1.05 1.68; In 1.61 1.46 -0.47; O 0.36 0.98 -2.21; O -2.48 -0.57 -0.41; O -0.93 1.04 2.29; O 2.71 -0.19 0.09; O -0.85 -2.79 0.41; O -1.67 2.30 -0.88; O 1.04 -1.80 2.13; Ga -1.84 -2.28 -1.00; O -0.92 -1.65 -2.47; O 0.85 2.91 0.73; In 1.15 -1.01 -2.81; In -1.24 2.80 1.16; O 1.67 -2.59 -1.48; Ga 2.82 -0.96 1.83", "its_own_atoms'_wavenumbers_cm⁻¹": [447, 304, 189], "formation_energy_eV": {"r²SCAN": -2.68, "HSE06": -2.55, "DD-PBE0": -2.92, "HISS": -3.24, "HSE06, relaxed": -2.58}, "of_which_the_images'_correction_in_r²SCAN_eV": 0.07, "to_add_for_a_free_energy_eV": {"against": "1 bar of F₂", "100 °C": 0.33}}], "note_on_the_runs": "A run of rough relaxations has up to four, with the time of all and the steps of the longest.", "run_times": ["rough r²SCAN relaxations of a search, in our DFT code, 13 runs (180 to 181 atoms): 344 to 2,542 s each on 4 vCPUs (AMD EPYC, Intel Xeon).", "relaxations with a learned potential, and not DFT (181 atoms): 10 s on one shared H100.", "r²SCAN relaxation and single point, in our DFT code, 2 runs (180 to 181 atoms): 194 to 201 s each on 8 vCPUs (AMD EPYC).", "single points in HSE06, DD-PBE0, HISS, with the search for lower states, in our DFT code (181 atoms): 50 s on one H100.", "HSE06 relaxation and single point, in our DFT code (181 atoms): 23 s on one H100.", "r²SCAN force constants by finite differences, in our DFT code, 2 runs (180 to 181 atoms): 179 to 549 s each on 8 vCPUs (AMD EPYC, Intel Xeon).", "the molecule F₂ in each method, with its modes, in our DFT code (2 atoms): 170 s on 8 vCPUs (AMD EPYC).", "rough r²SCAN relaxations of a search, in our DFT code (180 atoms): 47 s on 8 vCPUs (AMD EPYC).", "single points in HSE06, DD-PBE0, HISS, with the search for lower states, in our DFT code (180 atoms): 2,782 s on 16 vCPUs (Intel Xeon).", "HSE06 relaxation and single point, in our DFT code (180 atoms): 962 s on 16 vCPUs (Intel Xeon).", "single points in r²SCAN, HSE06, DD-PBE0, HISS, with the search for lower states, in our DFT code (180 atoms): 8,134 s on 32 vCPUs (Intel Xeon).", "single points in HSE06, with the search for lower states, in our DFT code (180 atoms): 44 s on one H100."]}